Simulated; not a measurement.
{"formula": "Y2IrZnC", "space_group": "P4/mmm", "property": "electric field gradients and quadrupole couplings", "method": {"name": "r²SCAN", "program": "dft", "known_error": "These runs use's own PAW data, which differ from the ground state's."}, "notes": ["The gradients are for atoms at rest. Vzz is the tensor's principal value of largest size. A coupling is the size of eQVzz/h, for the isotope's tabulated quadrupole moment Q (Stone, IAEA, INDC(NDS)-0833, 2021).", "Spin–orbit coupling is left out, which can move the gradients at and beside Ir. In our tests it moved some heavy elements' by next to nothing, and Bi's in Bi₂Se₃ by over half."], "caution": "Some of these results are doubtful; see the notes after them.", "values": {"sites": {"Y": {"Vzz_1e21_V_per_m2": -13.5, "asymmetry": 0.77}, "Ir": {"Vzz_1e21_V_per_m2": -60.7, "asymmetry": 0.0, "Vzz_axis": "along c (towards a neighbouring C)", "isotope": "191Ir", "quadrupole_coupling_size_MHz": 1198, "highest_NQR_line_MHz": 599}, "Zn": {"Vzz_1e21_V_per_m2": -3.57, "asymmetry": 0.0, "isotope": "67Zn", "quadrupole_coupling_size_MHz": 10.5, "highest_NQR_line_MHz": 3.16}, "C": {"Vzz_1e21_V_per_m2": -3.37, "asymmetry": 0.0}}}, "structure": {"cell": {"a": 4.99, "c": 3.84}, "sites": [["Y", "2e", 0, 0.5, 0.5], ["Ir", "1a", 0, 0, 0], ["Zn", "1c", 0.5, 0.5, 0], ["C", "1b", 0, 0, 0.5]], "relaxed_in": "r²SCAN", "starting_structure": "a calculated one from the Alexandria database"}, "ground_state": {"method": "r²SCAN", "program": "dft", "energy_above_hull_meV_per_atom": 63, "magnetic_order": "none"}, "notes_on_the_results": {"notes": ["By Löwdin's projections in the DFT code, Ir's d orbitals hold 7.77 electrons, and dxy + dx²−y² − (dxz + dyz)/2 − dz² is +0.66, with z along the axis of Vzz. These counts move charge from anions to cations, so they compare only between sites with like neighbours, and to about 0.03 electron. A positive imbalance makes Vzz more positive, but uneven p orbitals, which aren't counted, often outweigh it.", "The gradient at Ir is less sure than the known error says.", "At Y, Zn and C, a coarser mesh of k-points may change the gradient by up to a quarter, or by 0.04 × 10²¹ V/m² where it is small."]}, "run_times": {"this_property": ["r²SCAN single point with electric field gradients (5 atoms, 4,032 k-points): 14 s on 4 vCPUs (Intel Xeon).", "r²SCAN single point with electric field gradients on a coarser k-mesh as a check (5 atoms, 1,944 k-points): 11 s on 4 vCPUs (Intel Xeon).", "r²SCAN single point (5 atoms, 882 k-points): 13 s on 4 vCPUs (AMD EPYC).", "Together these used 2.5 vCPU-minutes."]}}